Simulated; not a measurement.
{"formula": "CsPuTaO6", "space_group": "Imma", "property": "band gap", "method": {"name": "HSE06, without phonons or spin–orbit coupling", "program": "dft", "known_error": "We have no test on such magnets, and in our tests on four magnetic dioxides of actinides HSE06 missed the measured gap by 0.3 eV on average."}, "notes": ["Whether the gap is direct is judged in the zone of the magnetic cell, which is twice as large as the crystal's primitive cell and folds its bands.", "HSE06 with spin–orbit coupling isn't set up here for magnets.", "Spin–orbit coupling, which is left out, splits a partly filled f shell, and may change this gap markedly.", "The remaining notes are on the crystal's structure and ground state.", "A partly filled 5f shell has several states in r²SCAN, and a calculation can end in one that is up to 0.1 eV per atom above the lowest, with another gap and another ranking of the magnetic orders.", "r²SCAN puts the filled 5f levels of plutonium too high and the empty ones too low, so the real gap may be much wider than r²SCAN's, as it was by 1.5 to 2 eV in our tests of three dioxides.", "The ground state's band edges weren't searched for again with spin–orbit coupling, so its gap with that may be too wide. The ground state's two gaps alone don't show whether spin–orbit coupling has inverted the bands.", "r²SCAN can choose the wrong magnetic order, or give one to a crystal that really has none."], "caution": "The crystal's structure or ground state is in some doubt; see the notes after the results.", "structure": {"cell": {"a": 7.414, "b": 7.753, "c": 10.722}, "sites": [["Cs", "4e", 0, 0.25, 0.6186], ["Pu", "4a", 0, 0, 0], ["Ta", "4c", 0.25, 0.25, 0.25], ["O", "4e", 0, 0.25, 0.3071], ["O", "4e", 0, 0.25, 0.9262], ["O", "16j", 0.1932, 0.066, 0.1263]], "relaxed_in": "r²SCAN", "starting_structure": "a calculated one from the Alexandria database"}, "values": {"band_gap_eV": 2.45, "gap_type": "indirect, but nearly direct", "least_direct_gap_eV": 2.46, "band_gap_with_spin_orbit_eV": null}, "ground_state": {"method": "r²SCAN", "program": "dft", "energy_above_hull_meV_per_atom": 57, "band_gap_eV": 0.75, "band_gap_with_spin_orbit_eV": 0.41, "magnetic_order": "antiferromagnetic"}, "notes_on_the_results": {"notes": ["The remaining notes are on the crystal's structure and ground state.", "The ground state's moments on plutonium are the spins alone, without the orbital moments that spin–orbit coupling brings. The real moments on plutonium, and their order, may be quite different, or they may vanish.", "Against the structure on which the magnetic orders were first compared, the lowest one's relaxation shifts atoms by up to 0.04 Å."]}, "run_times": {"this_property": ["HSE06 single point with band energies, 2 runs (36 atoms, 18 k-points, bands at 6 k-points, spin-polarised): 18 to 59 min each on 32 vCPUs (Intel Xeon).", "PBEsol+U single point, 2 runs (36 atoms, 4 k-points, spin-polarised): 18 to 28 s each on 4 vCPUs (AMD EPYC).", "PBEsol+U search for the lowest filling of the orbitals (36 atoms, 4 k-points, spin-polarised, light settings): 7.5 min on 4 vCPUs (AMD EPYC).", "Together these used 41 vCPU-hours."]}}